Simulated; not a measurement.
{"formula": "RbThTcN4", "space_group": "P2_1/m", "property": "refractive index and optical absorption", "method": {"name": "r²SCAN by independent particles, moved to HSE06's gap, without excitons, local fields, phonons or spin–orbit coupling", "program": "dft", "known_error": "In our tests on 54 crystals with direct gaps over 1.2 eV, it missed the refractive index measured below the gap by 3% on average, while Abbe numbers were about a quarter too high, and absorption near the edge was often only half the measured."}, "notes": ["The onsets share the error of HSE06's gap. In our tests on 150 semiconductors to which it gave 1 to 4 eV, HSE06 missed the measured gap by 0.3 eV on average, and was up to about 1 eV too narrow in ionic ones.", "Coordinates of k are in the reciprocal axes of the conventional cell.", "The remaining notes are on the crystal's structure and ground state.", "One of its competing phases is an azide, and r²SCAN makes azides too stable beside N₂. So an azide can seem stable though the real one would release energy by giving off N₂.", "The gap in r²SCAN is typically 20 to 30% too narrow, by our tests."], "structure": {"cell": {"a": 6.193, "b": 5.889, "c": 7.929, "beta": 105.04}, "sites": [["Rb", "2e", 0.2162, 0.25, 0.4257], ["Th", "2e", 0.2794, 0.25, 0.9394], ["Tc", "2e", 0.7508, 0.25, 0.8452], ["N", "2e", 0.9358, 0.25, 0.7057], ["N", "2e", 0.9406, 0.25, 0.0541], ["N", "4f", 0.4416, 0.5129, 0.1688]], "relaxed_in": "r²SCAN", "starting_structure": "a calculated one from the Alexandria database"}, "values": {"refractive_index_at_long_wavelengths": 2.34, "electronic_permittivity": 5.48, "refractive_index_at_589_nm": 2.5, "refractive_index_at_589_nm_by_polarisation": {"perpendicular to the ab plane": 2.29, "along b": 2.39, "along a": 2.8}, "birefringence_at_long_wavelengths": 0.392, "birefringence_at_589_nm": 0.517, "abbe_number": 9.3, "onset_of_direct_absorption_at_1_per_μm_eV": 3.12, "onset_above_band_gap_eV": 0.11, "onset_of_direct_absorption_at_10_per_μm_eV": 3.22, "direct_absorption_at_589_nm_per_μm": 0, "efficiency_of_an_ideal_solar_cell_0.5_μm_thick_by_direct_absorption_percent": 3.1}, "ground_state": {"method": "r²SCAN", "program": "dft", "energy_above_hull_meV_per_atom": 35, "magnetic_order": "none"}, "notes_on_the_results": {"notes": ["Every transition is moved up by 0.67 eV, which makes the least direct gap 3.12 eV, as in HSE06. The band gap in HSE06 is 3.02 eV, and without phonons nothing is absorbed between the two.", "The transition across r²SCAN's least direct gap, at a point near k = (0.43, 0, −0.01), is weak: its Kane energy 2|p|²/m is 0.05 eV, as a mean over polarisations. The first transition at that point whose mean Kane energy is 1 eV or more lies 1.84 eV higher. But absorption is strong just above that gap, so the transition across the least direct gap doesn't describe the edge.", "Some polarisation reaches 1 per μm at 3.12 eV, and at 3.26 eV all of them do, a spread of 0.14 eV. The first polarisation lies at 27° from a and the last along c, 81° apart.", "Up to 10 eV, the mean ε₂, smoothed by 0.1 eV, has peaks of 5.9 at 3.4 eV, 4.3 at 4.1 eV, 7.1 at 5.0 eV and 6.3 at 6.4 eV.", "Sunlight (AM1.5G) offers 1.8 mA/cm² above the band gap of 3.02 eV, of which a film 500 nm thick on a mirror, with no reflection at its front, absorbs 1.2 by direct transitions. With only the radiative loss of a perfect absorber with that gap, a film's efficiency would be 3.1%."]}, "run_times": {"this_property": ["HSE06 single point with band energies (14 atoms, 36 k-points, bands at 7 k-points): 21 s on 16 vCPUs (Intel Xeon).", "r²SCAN single point with independent-particle optics (14 atoms, 60 k-points, 30-point k-mesh for the optics, 145 bands, k·p interpolation between the k-points): 82 s on 4 vCPUs (Intel Xeon).", "r²SCAN single point with independent-particle optics (14 atoms, 60 k-points, 1 k-point for the optics, 57 empty bands): 41 s on 4 vCPUs (Intel Xeon).", "Together these used 14 vCPU-minutes."]}}